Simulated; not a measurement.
{"formula": "CaTi(SO4)3", "space_group": "R3c", "property": "surface energy and band edges", "of": {"face": "(1 0 -1 1)", "terminations": ["2 O (out of SO3), with CaO at 0.36 Å beneath it as cut", "SO (out of SO3), with O at 0.24 Å beneath it as cut"]}, "method": {"name": "r²SCAN on a slab", "program": "dft"}, "notes": ["The cut shares one plane's atoms unevenly between the two sides, and a face that ends in a whole plane can have very different values.", "The cut breaks 4.3 Ca–O (2.29 to 2.31 Å), 2.9 Ti–O (1.94 to 1.98 Å) and 1.4 S–O (1.51 Å) bonds per nm², for the two new faces together.", "The slab's two sides differ, so its energy and stress are their means, and any pair of numbers is in the order of the terminations.", "The slab is bare and stoichiometric. A learned potential (PET-OMat) chose its cut.", "The remaining notes are on the crystal's structure and ground state.", "The gap in r²SCAN is typically 20 to 30% too narrow, by our tests."], "caution": "Some of these results are doubtful; see the notes after them.", "structure": {"cell": {"a": 8.645, "c": 23.01}, "sites": [["Ca", "6a", 0, 0, -0.0001], ["Ti", "6a", 0, 0, 0.2135], ["S", "18b", 0.0842, 0.3671, 0.282], ["O", "18b", 0.0292, 0.207, 0.5674], ["O", "18b", 0.0299, 0.2696, 0.9712], ["O", "18b", 0.1026, 0.21, 0.2629], ["O", "18b", 0.2201, 0.4518, 0.3302]], "relaxed_in": "r²SCAN", "starting_structure": "a calculated one from the Materials Project", "slab": {"atoms": 102, "thickness_A": 21.4, "surface_cell": {"a": 8.64, "b": 9.15, "gamma": 118.2}}}, "values": {"mean_surface_energy_J_per_m2": null, "ionisation_energy_eV": null, "electron_affinity_eV": null}, "ground_state": {"method": "r²SCAN", "program": "dft", "energy_above_hull_meV_per_atom": 0, "magnetic_order": "none"}, "notes_on_the_results": {"notes": ["As cut, the slab has an electric field inside, from a polar cut or from charge that passes between its sides, and it wasn't relaxed. Another termination of this face needn't have one. Such a field tilts a slab's levels, and makes its energy depend on its thickness. So its figures are unreliable, and none is given as a value."], "on_the_method": {"known_error": "None applies, since it gives no value."}}, "run_times": {"this_property": ["The learned potential PET-OMat, first guess at the structure, which DFT may not use (34 atoms): 10 s on 4 vCPUs (Intel Xeon).", "The learned potential PET-OMat, screening and relaxations of candidate slabs, 6 runs: from 4.2 min (at most 128 atoms, 1 face) to 17 min (at most 128 atoms, 8 faces) on 16 vCPUs (AMD EPYC), summing to 55 min.", "r²SCAN single point, 19 runs: from 16 s (34 atoms, 42 k-points) to 12 min (170 atoms, 24 k-points, cell with vacuum) on 16 vCPUs (AMD EPYC), summing to 63 min.", "r²SCAN single point, 4 runs (34 atoms, 36 k-points): 22 to 53 s each on 4 vCPUs (AMD EPYC), summing to 2.2 min.", "r²SCAN relaxation in a fixed cell, 2 runs (4 k-points, cell with vacuum): 2.5 min (102 atoms, 14 steps) and 2.6 min (170 atoms, 10 steps) on 16 vCPUs.", "r²SCAN single point with band energies (170 atoms, 6 k-points, bands at 14 k-points, cell with vacuum): 3.9 min on 16 vCPUs (AMD EPYC).", "r²SCAN single point with band energies, 2 runs (34 atoms, bands at 1 k-point): 14 s (16 k-points) and 19 s (25 k-points) on 4 vCPUs (AMD EPYC).", "HSE06 single point (34 atoms, 25 k-points): 34 s on 16 vCPUs (AMD EPYC).", "Together these used 34 vCPU-hours.", "These runs were for 7 cuts of its faces together."]}}